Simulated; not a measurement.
{"formula": "Y3Ag2Zn9", "space_group": "Immm", "property": "relaxed structure and formation energy", "method": {"name": "r²SCAN", "program": "dft", "known_error": "On alloys and other crystals with few anions or none in our tests, it missed measured formation enthalpies by 0.05 eV per atom and volumes by 1.5% on average. Its competing phases and elements may have used any of our builds. Put on one zero, their energies agreed within 0.13 meV per atom in nine of ten, but about one magnetic run in fifty ended in another state."}, "notes": ["A learned potential took the relaxation's first steps, and DFT finished it. No distortion of lower symmetry was looked for, except any that an order of spins or orbitals brings, so the crystal may be unstable against one.", "The hull is built from a list of measured and predicted phases of these elements, in the same method. Most of those were relaxed by a learned potential and then loosely by DFT, which in a few left the potential's cell as it was.", "In our tests the cohesive energies of 22 transition metals missed by 0.4 eV per atom on average, and a compound carries its elements' errors in proportion.", "The states at the Fermi level are averaged over about 0.1 eV.", "A label such as Y1 counts that element's sites, in the structure's order.", "The formation energy is relative to hcp Y (ferromagnetic in r²SCAN, unlike the real metal; the moments lower that metal by about 40 meV per Y atom), fcc Ag and hcp Zn.", "Our list of phases has no other structure of this formula, so none was compared."], "structure": {"cell": {"a": 4.381, "b": 8.708, "c": 13.153}, "sites": [["Y", "2a", 0, 0, 0], ["Y", "4i", 0, 0, 0.2939], ["Ag", "4h", 0, 0.1856, 0.5], ["Zn", "2d", 0.5, 0, 0.5], ["Zn", "8l", 0, 0.2817, 0.1376], ["Zn", "8l", 0, 0.3593, 0.3367]], "relaxed_in": "r²SCAN", "before_relaxation": {"source": "a calculated one from the Alexandria database", "space_group": "Immm", "cell": {"a": 4.417, "b": 8.831, "c": 13.268}, "sites": [["Y", "2a", 0, 0, 0], ["Y", "4i", 0, 0, 0.294], ["Ag", "4h", 0, 0.1869, 0.5], ["Zn", "2d", 0.5, 0, 0.5], ["Zn", "8l", 0, 0.2816, 0.1376], ["Zn", "8l", 0, 0.3599, 0.3359]]}}, "values": {"formation_energy_eV_per_atom": -0.357, "energy_above_hull_meV_per_atom": 6, "cohesive_energy_eV_per_atom": 2.6, "band_gap_eV": 0.0, "states_at_fermi_level_per_eV_per_atom": 0.43, "unenhanced_sommerfeld_coefficient_mJ_per_K2_per_mol_of_atoms": 1.01, "density_g_per_cm3": 7.09, "volume_Å3_per_atom": 17.92, "magnetic_order": "none", "dimensions_of_bonding": 3, "is_polar": false, "nearest_neighbours_Å": {"Zn–Zn": 2.45, "Ag–Zn": 2.63, "Y–Zn": 3.04}, "neighbours": {"Y1": "12 Zn (4 at 3.05 and 8 at 3.30 Å) and 4 Ag at 3.51 Å", "Y2": "14 Zn at 3.04 to 3.48 Å and 2 Ag at 3.16 Å", "Ag": "8 Zn (2 at 2.63, 2 at 2.72 and 4 at 2.86 Å), 4 Y (2 at 3.16 and 2 at 3.51 Å) and 1 Ag at 3.23 Å", "Zn1": "4 Zn at 2.62 Å, 4 Ag at 2.72 Å and 4 Y at 3.48 Å", "Zn2": "4 Zn (2 at 2.53, 1 at 2.62 and 1 at 2.70 Å), 2 Ag at 2.86 Å and 4 Y (2 at 3.04, 1 at 3.05 and 1 at 3.20 Å)", "Zn3": "4 Zn (1 at 2.45, 2 at 2.53 and 1 at 2.70 Å), 1 Ag at 2.63 Å and 5 Y (2 at 3.04, 1 at 3.18 and 2 at 3.30 Å)"}, "shortest_distances_of_other_pairs_Å": {"Y–Y": 3.87}, "lowest_mixture_of_other_formulas": [{"formula": "Y3Zn11", "space_group": "Immm", "share_of_atoms": 0.625, "formation_energy_eV_per_atom": -0.381, "structure_is_from": "the Materials Project"}, {"formula": "Y2Ag4Zn3", "space_group": "Fmmm", "share_of_atoms": 0.321, "formation_energy_eV_per_atom": -0.333, "structure_is_from": "Alexandria"}, {"formula": "YZn5", "space_group": "P6/mmm", "share_of_atoms": 0.054, "formation_energy_eV_per_atom": -0.345, "structure_is_from": "the Materials Project"}], "energy_above_that_mixture_meV_per_atom": 6}, "notes_on_the_results": {"notes": ["The relaxed crystal is itself among the listed phases, one from Alexandria.", "No lower state came from starting with parallel spins."]}, "run_times": {"relaxation_and_ground_state": ["The learned potential PET-MAD, first guess at the structure, which DFT may not use (14 atoms): 11 s on 4 vCPUs (Intel Xeon).", "r²SCAN single point, 4 runs (14 atoms): from 12 s (135 k-points, light settings) to 27 s (135 k-points, spin-polarised, light settings) on 4 vCPUs, summing to 85 s.", "r²SCAN single point (14 atoms, 400 k-points): 9 s on 16 vCPUs (AMD EPYC).", "r²SCAN relaxation (14 atoms, 144 k-points, 5 steps): 10 s on 16 vCPUs (AMD EPYC).", "r²SCAN single point with band energies (14 atoms, 189 k-points, bands at 161 k-points): 18 s on 16 vCPUs (AMD EPYC).", "Together these used 16 vCPU-minutes."]}}